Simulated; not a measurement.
{"formula": "PtS2", "space_group": "P-3m1", "property": "spin–orbit splittings at the band edges", "method": {"name": "r²SCAN with spin–orbit coupling", "program": "dft", "known_error": "In our tests on 11 semiconductors with no atom heavier than tellurium, r²SCAN's split-off energies were typically 5% under the measured ones (in Carrier and Wei, arXiv:cond-mat/0403409), while its gaps are usually too narrow, and its spin splittings have had only one test against measurement (Sakano et al., arXiv:1205.3005)."}, "notes": ["The bands, and so the gap, were made self-consistent with spin–orbit coupling, with no atom moved.", "The crystal has an inversion, which with time reversal keeps every level twofold, so no band's spins are split.", "Coordinates of k are in the reciprocal axes of the conventional cell."], "caution": "The crystal's structure or ground state is in some doubt; see the notes after the results.", "values": {"r²SCAN_gap_without_the_coupling_eV": 0.8, "r²SCAN_gap_with_the_coupling_eV": 0.85, "valence_top_at": "near k = (0, 0.16, 0.18)", "conduction_bottom_at": "near k = (0, 0.28, 0.3)", "valence_spin_splitting_meV": 0, "valence_spin_splitting_coefficient_α_eV_Å": 0, "conduction_spin_splitting_meV": 0, "conduction_spin_splitting_coefficient_α_eV_Å": 0}, "measured": ["Measured: band gap 0.7 eV (powder, quoted from Hulliger).", "Measured: band gap 0.95 eV (layer-type structure)."], "structure": {"cell": {"a": 3.552, "c": 5.127}, "sites": [["Pt", "1a", 0, 0, 0], ["S", "2d", "1/3", "2/3", 0.2391]], "relaxed_in": "r²SCAN+rVV10", "starting_structure": "a measured one from the Crystallography Open Database"}, "ground_state": {"method": "r²SCAN+rVV10", "program": "dft", "energy_above_hull_meV_per_atom": 0, "magnetic_order": "none"}, "notes_on_the_results": {"notes": ["Without the coupling, neither edge is a threefold level that lies clear of the other bands, so no split-off energy is given.", "The remaining notes are on the crystal's structure and ground state.", "At its size, the gap in r²SCAN+rVV10 is typically 20 to 40% too narrow, by our tests, and can be under half the real one."]}, "run_times": {"this_property": ["r²SCAN single point, 2 runs (3 atoms): 2 s (240 k-points) and 7 s (864 k-points) on 4 vCPUs (Intel Xeon).", "r²SCAN single point with band energies, 3 runs (3 atoms, 450 k-points): from 4 s (bands at 47 k-points) to 11 s (bands at 232 k-points) on 4 vCPUs (Intel Xeon), summing to 21 s.", "r²SCAN+SOC single point with band energies (3 atoms, 288 k-points, with a search for the band edges): 59 s on 4 vCPUs (Intel Xeon).", "Together these used 5.9 vCPU-minutes."]}}